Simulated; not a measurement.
{"formula": "In2SnO5", "space_group": "Pnma", "property": "relaxed structure and formation energy", "method": {"name": "r²SCAN", "program": "dft", "known_error": "On oxides and halides in our tests, it missed measured formation enthalpies by 0.07 eV per atom and volumes by 1% on average. Its competing phases and elements may have used any of our builds. Put on one zero, their energies agreed within 0.13 meV per atom in nine of ten, but about one magnetic run in fifty ended in another state."}, "notes": ["A learned potential took the relaxation's first steps, and DFT finished it. No distortion of lower symmetry was looked for, except any that an order of spins or orbitals brings, so the crystal may be unstable against one.", "The values with spin–orbit coupling rest on a further run, with no atom moved. All the others leave it out.", "The hull is built from a list of measured and predicted phases of these elements, in the same method. Most of those were relaxed by a learned potential and then loosely by DFT, which in a few left the potential's cell as it was.", "A label such as In1 counts that element's sites, in the structure's order.", "Our list of phases has no other structure of this formula, so none was compared.", "The gap of an oxide of Zn, Cd, In or tetravalent Sn in r²SCAN is often half the real one."], "structure": {"cell": {"a": 7.239, "b": 3.675, "c": 15.129}, "sites": [["In", "4c", 0.0914, 0.25, 0.092], ["In", "4c", 0.1479, 0.25, 0.7395], ["Sn", "4c", 0.1214, 0.25, 0.4269], ["O", "4c", 0.3033, 0.25, 0.3273], ["O", "4c", 0.3568, 0.25, 0.5078], ["O", "4c", 0.3862, 0.25, 0.1528], ["O", "4c", 0.4101, 0.25, 0.6838], ["O", "4c", 0.4263, 0.25, 0.9588]], "relaxed_in": "r²SCAN", "before_relaxation": {"source": "a calculated one from the Alexandria database", "space_group": "Pnma", "cell": {"a": 7.344, "b": 3.718, "c": 15.369}, "sites": [["In", "4c", 0.0925, 0.25, 0.0917], ["In", "4c", 0.1465, 0.25, 0.74], ["Sn", "4c", 0.1222, 0.25, 0.4267], ["O", "4c", 0.3061, 0.25, 0.3282], ["O", "4c", 0.357, 0.25, 0.508], ["O", "4c", 0.3883, 0.25, 0.1538], ["O", "4c", 0.408, 0.25, 0.6839], ["O", "4c", 0.4268, 0.25, 0.9593]]}}, "values": {"formation_energy_eV_per_atom": -1.781, "energy_above_hull_meV_per_atom": 77, "cohesive_energy_eV_per_atom": 4.56, "band_gap_eV": 1.6, "gap_is_direct": false, "least_direct_gap_eV": 1.72, "density_g_per_cm3": 7.07, "volume_Å3_per_atom": 12.58, "magnetic_order": "none", "formation_energy_with_spin_orbit_eV_per_atom": -1.776, "band_gap_with_spin_orbit_eV": 1.6, "least_direct_gap_with_spin_orbit_eV": 1.73, "dimensions_of_bonding": 3, "is_polar": false, "nearest_neighbours_Å": {"Sn–O": 1.93, "In–O": 2.08}, "neighbours": {"In1": "7 O at 2.27 to 2.42 Å", "In2": "6 O (2 at 2.08, 2 at 2.27 and 2 at 2.29 Å)", "Sn": "6 O at 1.93 to 2.23 Å [SnO₆ octahedron, uneven bonds, angles 72 to 108°]", "O1, O2 and O3": "1 Sn at 2.00 to 2.10 Å and 3 In at 2.27 to 2.42 Å", "O4": "4 In (2 at 2.08 and 2 at 2.30 Å)", "O5": "3 Sn (2 at 1.93 and 1 at 2.23 Å, the nearest two 144° apart)"}, "shortest_distances_of_other_pairs_Å": {"Sn–Sn": 3.37, "In–Sn": 3.41, "In–In": 3.45}, "lowest_mixture_of_other_formulas": [{"formula": "In2O3", "space_group": "Ia-3", "share_of_atoms": 0.625, "formation_energy_eV_per_atom": -1.851, "structure_is_from": "the Materials Project"}, {"formula": "SnO2", "space_group": "P4_2/mnm", "share_of_atoms": 0.375, "formation_energy_eV_per_atom": -1.869, "structure_is_from": "the Materials Project"}], "energy_above_that_mixture_meV_per_atom": 77}, "notes_on_the_results": {"notes": ["Through its 7 O, In1 shares edges with 8 In and 1 Sn, and corners with 3 Sn. Through its 6 O, In2 shares edges with 6 In, and corners with 2 In (In–O–In 122°) and 4 Sn. Through its 6 O, Sn shares edges with 1 In and 2 Sn, and corners with 7 In and 2 Sn (Sn–O–Sn 144°).", "The formation energy is relative to tetragonal In, grey Sn and O₂ molecules.", "No moments survive from a start with parallel spins.", "The band gap is indirect, from the zone-boundary point k = (0, 0.5, 0.5) to Γ. The least direct gap lies at Γ. Here k is in the reciprocal axes of the conventional cell."]}, "run_times": {"relaxation_and_ground_state": ["The learned potential PET-MAD, first guess at the structure, which DFT may not use (32 atoms): 14 s on 4 vCPUs (AMD EPYC).", "r²SCAN single point, 3 runs (32 atoms): from 8 s (16 k-points) to 34 s (24 k-points, spin-polarised) on 4 vCPUs, summing to 63 s.", "r²SCAN relaxation (32 atoms, 24 k-points, 6 steps): 37 s on 4 vCPUs (Intel Xeon 6975P-C).", "r²SCAN single point with band energies (32 atoms, 24 k-points, bands at 38 k-points): 19 s on 4 vCPUs (AMD EPYC 9R45).", "r²SCAN single point with band energies (32 atoms, 24 k-points, bands at 8 k-points): 3 s on one H100 GPU.", "r²SCAN+SOC single point with band energies, 2 runs (32 atoms, 16 k-points, bands at 12 k-points): 44 to 51 s each on 4 vCPUs.", "Together these used 15 vCPU-minutes and 3 s of an H100."]}}